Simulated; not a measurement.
{"property": "capture of carriers at a defect's level", "host": "silicon", "formula": "Si", "space_group": "Fd-3m", "defect": "Sb on a site of Si next to an interstitial Cl", "symbol": "Sb_Si–Cl_i", "level": "(+2/+1)", "series": ["Capture at the levels of Sb_Si–Cl_i in silicon", "Capture at the (+2/+1) level of Sb_Si in silicon, alone and with a neighbouring defect", "Capture at the (+2/+1) level of Cl_i in silicon, alone and with a neighbouring defect"], "method": "Every value is calculated by DFT, and not measured, in our plane-wave PAW DFT code. Each is under its method's name: the screened hybrid HSE06; DD-r²SCAN, which is r²SCAN with a share of 1/ε∞ = 0.089 of unscreened exact exchange; the middle-range hybrid HISS; or plain r²SCAN, whose gap is too narrow. The cell has 216 sites, on r²SCAN's lattice, with a shifted 2×2×2 k-mesh and smooth cutoffs centred on 390 eV (HSE06 and HISS) and 360 eV (DD-r²SCAN and r²SCAN). Each charge's start came from a search of many sites, shapes and spins in r²SCAN and HSE06, on an earlier build. HSE06 relaxed those starts. To find two states that a downhill path joins, one charge's structure is then given the other charge and relaxed. Each method relaxed both states at those spins, and followed each along the line through the minima, with closed shells kept unpolarised. Lower electronic states were searched for at both minima's structures, and not at the other points. The points take a looser SCF tolerance than the default, which moved a test's energy by under 0.2 meV. Where the carrier leaves its orbital on the defect, the difference of the two curves is extended as a straight line. Levels have Kumagai and Oba's correction (Phys. Rev. B 89, 195205), and count from that method's own band edges. Cross-sections follow Alkauskas, Yan and Van de Walle (Phys. Rev. B 90, 075202), on each method's anharmonic curves. All take HSE06's electron–phonon coupling with the bands within 26 meV of the edge, uncorrected for the cell's charge, and a point charge's Sommerfeld factor at HSE06's harmonic mean mass. That analysis is by our own code. There is no spin–orbit coupling, dispersion term, vibrational entropy or narrowing of the gap by vibrations.", "lab_check": {"result": "This kind missed most of the marks that were set before it was compared with measurements. Only its levels passed. The figures are HSE06's, mostly for Si, Ge and GaN, and no gate oxide or silicon nitride was checked.", "levels": "Passed in HSE06 and DD-r²SCAN, and missed in the other two. 55 of 57 were found, and missed by 0.13 eV on average (10% of the gap), and by up to 0.67. DD-r²SCAN's missed by 0.13, HISS's by 0.18 and r²SCAN's by 0.28. Differences within a host missed by 0.14 eV, which is 90% of their mean size, though those over 0.2 eV had the right sign in 93% of pairs. The only three in oxides (Ga₂O₃ and ZnO) were all about 0.4 eV too shallow (34 to 71% of their depth). HSE06's gaps of GaN and AlN are 8% too narrow, and the other hybrids' 5 to 16% too wide. Oxides' gaps may be further off.", "relaxation_energies": "Missed. 20 were too large by 0.17 eV on average (53% of the measured mean), as an offset and not a factor, and the other hybrids' were larger still. In GaN about 0.07 eV of that comes from how the measured ones are defined. Changes within a host were good to 28%, and those over 0.1 eV had the right sign in 96% of pairs. Ten phonon energies were 37% too low, largely as they leave out the ions beyond the cell.", "light": "Missed. All 16 energies were too low, by 0.45 eV on average (17%; DD-r²SCAN's missed by 12% and HISS's by 11%) and by up to 1.3 in ZnO, though changes over 0.2 eV within a host all had the right sign. Ten widths in GaN were within 11% on average, but their order was unreliable.", "cross_sections": "Missed badly. 30 of 44 got a value. The 16 that release under three times their relaxation energy were off by a median factor of 10, and by up to 10⁵. The other 14 were off by a median factor of about 6,000, and by up to 10¹⁰ or more, nearly all too low, as were all 7 at attractive centres.", "barriers": "Missed. The cross-sections' own had a value for only 11, which missed by 0.02 eV on average, or as much as their size. Of the 16 classical barriers on the curves, 8 were under 0.1 eV, and the rest were 0.12 to 2.3 eV. So a high barrier or a small cross-section here doesn't show that the real capture is slow."}, "known_error": "A random sample, of 69 levels of 25 defects, was repeated in HSE06 in a cell about twice as large, at one k-point. In gaps over 2 eV the levels moved by 0.3% of the gap on average, the relaxation energies by 1.5% of their mean and the barriers by 5% of theirs. In narrower gaps those were 1.3%, 7% and 27%, the last mostly in a few cases. Cross-sections typically moved under twofold, but at worst by over 10⁵ (in Ge). By the later, fuller set of those repeats, about one in nine distances between the minima, and one in seven Huang–Rhys factors, moved by 10% or more. Searching 26 crossings in all coordinates changed their barriers by about 20% of their mean, and lowered 5 by over 0.1 eV. In a small cell, VASP's HSE06 repeated 172 sums of the two relaxation energies to 0.3% of their mean in the wider gaps, and to 0.5% in the narrower. In one more it ended in another electronic state, and was 55% higher. A barrier that rests on an extended curve is rough. Searching 61 defects again, with three times the random moves, found a lower state at 7 of their 183 stable charges (4%).", "definitions": "Q is the mass-weighted distance along the straight line from the higher charge's minimum (x = 0) to the lower's (x = 1). A charge's relaxation energy is its energy at the other's structure above its own minimum. Its phonon energy is from the cell's curvature along Q about that minimum, and its Huang–Rhys factor counts the phonons in its relaxation. A barrier on the curves is the least classical energy at which the two states meet, with the carrier at its band's edge. Tunnelling or a crossing off the line can make a real activation energy far lower, and a repulsive centre's field adds to it. Marcus's is (released − λ)²/4λ, for the mean relaxation energy λ, where the two are within twofold. A capture is inverted if it releases more than the final charge's relaxation energy. Light's energies are vertical ones, between the level and that band's edge. They're given where they lie in the gap and both charges keep the carrier on the defect, and don't show that it glows. A width is at half height, for a Gaussian. It takes one vibration along the line for all those in the cell, and so is narrower than they would give wherever soft and stiff ones both take part. A cross-section is for direct capture by many phonons alone, into one final structure, and is the coefficient over √(3kT/m), with the density-of-states mass. It leaves out capture through excited or hydrogen-like states, other vibrations, Auger capture and light, so a real one can be far larger. The carrier is taken to be in its band, though many oxides trap holes by themselves. A host's atom between the sites, with an empty site beside it, has sometimes just swung aside by about 1 Å, with its bonds whole. A small v is a vacancy.", "notes_with_values_in_HSE06_unless_they_name_another_method": ["Some of these results are doubtful; see the notes after them."], "band_gap_eV": {"HSE06": 1.14, "DD-r²SCAN": 1.15, "HISS": 1.42, "r²SCAN": 0.77}, "level_above_valence_band_eV": {"HSE06": 0.7, "DD-r²SCAN": 0.64, "HISS": 0.94, "r²SCAN": 0.41}, "distance_between_the_minima_u½Å": {"HSE06": 2.26, "DD-r²SCAN": 2.16, "HISS": 2.32, "r²SCAN": 1.87}, "longest_move_of_an_atom_Å": {"HSE06": 0.34, "DD-r²SCAN": 0.33, "HISS": 0.36, "r²SCAN": 0.28}, "states": [{"charge": 2, "net_spin_μB": 0, "structure_in_HSE06": "One Cl lies between the sites, with 2 Si at 2.14 to 2.15 Å. One Sb lies on a 4-fold site of Si, with 4 Si at 2.52 to 2.58 Å. Those two atoms are 3.27 Å apart. Of the host's other atoms, these have drawn apart: Si–Si from 2.36 to 3.94 Å.", "relaxation_energy_eV": {"HSE06": 0.3, "DD-r²SCAN": 0.3, "HISS": 0.38, "r²SCAN": 0.21}, "phonon_energy_meV": {"HSE06": 25, "DD-r²SCAN": 26, "HISS": 28, "r²SCAN": 24}, "Huang_Rhys_factor": {"HSE06": 12.0, "DD-r²SCAN": 12.0, "HISS": 14.0, "r²SCAN": 8.6}}, {"charge": 1, "net_spin_μB": 1, "structure_in_HSE06": "One Si lies between the sites, with 2 Si at 2.30 to 2.36 Å, 1 Cl at 2.34 Å and 1 Sb at 2.56 Å. One Cl lies between the sites, with 2 Si at 2.12 to 2.34 Å. One Sb lies on a 4-fold site of Si, with 4 Si at 2.52 to 2.56 Å and 1 Cl at 3.23 Å. A 4-fold site of Si is empty, 1.14 Å from the Si, 1.32 Å from the Cl and 2.53 Å from the Sb.", "relaxation_is_a_rough_one_from_an_extended_curve_in": "HSE06, DD-r²SCAN, HISS and r²SCAN", "relaxation_energy_eV": {"HSE06": 0.14, "DD-r²SCAN": 0.14, "HISS": 0.17, "r²SCAN": 0.08}, "phonon_energy_meV": {"HSE06": 16, "DD-r²SCAN": 17, "HISS": 18, "r²SCAN": 15}, "Huang_Rhys_factor": {"HSE06": 8.5, "DD-r²SCAN": 8.4, "HISS": 9.8, "r²SCAN": 5.6}}], "electron_capture": {"reaction": "Sb_Si–Cl_i(+2) + e⁻ → Sb_Si–Cl_i(+1)", "centre": "attractive", "energy_released_eV": {"HSE06": 0.44, "DD-r²SCAN": 0.51, "HISS": 0.48, "r²SCAN": 0.37}, "barrier_rests_on_an_extended_curve_in": "HSE06, DD-r²SCAN, HISS and r²SCAN", "barrier_on_the_curves_eV": {"HSE06": "0.2 to 0.4, by where the extension begins", "DD-r²SCAN": "0.2 to 0.5, by where the extension begins", "HISS": "0.1 to 0.3, by where the extension begins", "r²SCAN": "0.2 to 0.5, by where the extension begins"}, "absorbed_light_that_frees_the_carrier_eV": {"HSE06": 0.74, "DD-r²SCAN": 0.8, "HISS": 0.86, "r²SCAN": 0.58}, "no_cross_section": "The curves give none."}, "hole_capture": {"reaction": "Sb_Si–Cl_i(+1) + h⁺ → Sb_Si–Cl_i(+2)", "centre": "repulsive", "energy_released_eV": {"HSE06": 0.7, "DD-r²SCAN": 0.64, "HISS": 0.94, "r²SCAN": 0.41}, "barrier_rests_on_an_extended_curve_in": "HSE06 and DD-r²SCAN", "barrier_on_the_curves_eV": {"HSE06": 0.1, "DD-r²SCAN": 0.08, "HISS": 0.22, "r²SCAN": 0.03}, "emitted_light_eV": {"HSE06": 0.4, "DD-r²SCAN": 0.35, "HISS": 0.56, "r²SCAN": 0.2}, "its_width_at_0_K_eV": {"HSE06": 0.2, "DD-r²SCAN": 0.2, "HISS": 0.23}, "direct_multiphonon_cross_section_at_300_K_cm²": {"HSE06": 2.1e-18, "DD-r²SCAN": 3.8e-18, "HISS": 1.1e-19, "r²SCAN": 1e-17}, "its_range_among_the_hybrids_in_decades": 1.5, "in_HSE06": {"coupling_eV_per_u½Å": 0.01, "coupling_taken_at": "Sb_Si–Cl_i(+1)", "Sommerfeld_factor_at_300_K": 0.042, "coefficient_at_300_K_cm³_per_s": 3.3e-11, "cross_section_cm²": {"150 K": 1e-19, "450 K": 7.8e-18}, "its_activation_energy_near_300_K_eV": 0.1}}, "agreement_between_methods": {"the_level_lies": {"in the gap's upper half": "HSE06, DD-r²SCAN, HISS and r²SCAN"}, "the_electron's_capture_is": {"inverted": "HSE06, DD-r²SCAN, HISS and r²SCAN"}, "the_hole's_capture_is": {"inverted": "HSE06, DD-r²SCAN, HISS and r²SCAN"}, "range_of_λ_among_the_hybrids_as_percent_of_its_mean": 25}, "atoms_in_HSE06": {"orbital_that_takes_the_carrier": "By Löwdin's projections at x = 0.5 and one k-point, which can make like atoms differ, it has 25% on Si1 (mostly p), 7% on Sb1 (mostly p) and 5% on Si7 (mostly p), and 13% on the half of the atoms that is furthest from the defect.", "bonds_and_near_distances_that_change_most_Å_from_+2_to_+1": ["Si1–Cl1 2.139 → 2.336", "Si2–Cl1 2.148 → 2.119", "Si6–Si2 2.373 → 2.350", "Si8–Si7 2.392 → 2.372", "Si9–Si7 2.368 → 2.350", "Si5–Sb1 2.577 → 2.560"], "columns": "atom | place at x = 0, in Å from the defect's middle | move to x = 1, in Å | moments at x = 0 and 1, in μB", "nearest_atoms": ["Sb1 | 0.32 0.79 1.40 | 0.04 -0.02 -0.02 | 0.00 0.07", "Cl1 | -0.32 -0.79 -1.40 | -0.11 -0.04 0.08 | 0.00 0.02", "Si1 | -1.64 -0.35 0.23 | -0.19 0.21 0.19 | 0.00 0.24", "Si2 | 0.82 -2.53 -1.95 | -0.05 0.05 0.04 | 0.00 0.02", "Si3 | -1.19 2.25 2.80 | 0.03 -0.03 -0.02 | 0.00 0.02", "Si4 | 1.81 -0.82 2.71 | 0.02 0.00 0.01 | 0.00 0.02", "Si5 | 1.78 2.09 -0.28 | 0.02 0.01 0.01 | 0.00 0.02", "Si6 | 1.93 -0.78 -3.10 | -0.03 0.01 0.03 | 0.00 0.00", "Si7 | -2.64 0.90 -1.48 | 0.00 -0.01 -0.04 | 0.00 0.06", "Si8 | -1.03 2.01 -2.85 | -0.01 0.00 -0.01 | 0.00 0.01", "Si9 | -3.75 -0.69 -2.84 | -0.01 0.00 -0.02 | 0.00 0.02"]}, "curves_in_HSE06": {"columns": "x | Q in u½Å | the cell's energy in eV above its own minimum, of Sb_Si–Cl_i(+2) | of Sb_Si–Cl_i(+1). Brackets mark a point that the curve leaves out, as one charge's electrons are changing their state there or before it, and a dash one that wasn't obtained.", "points": ["-2.17 | -4.91 | 2.597 | –", "-1.65 | -3.72 | 1.416 | (1.576)", "-1.14 | -2.58 | 0.632 | (0.809)", "-0.63 | -1.42 | 0.175 | (0.355)", "0.00 | 0.00 | 0.000 | (0.121)", "0.25 | 0.56 | 0.022 | 0.073", "0.50 | 1.13 | 0.085 | 0.035", "0.75 | 1.69 | 0.181 | 0.009", "1.00 | 2.26 | 0.303 | 0.000", "1.88 | 4.24 | (0.877) | 0.143", "2.76 | 6.23 | (1.602) | 0.626", "3.58 | 8.09 | (2.390) | 1.365", "4.46 | 10.08 | – | 2.268"]}, "repeats": {"HSE06_in_64_sites_at_one_k_point": {"note": "An atom ended 0.7 Å from its start. A relaxation energy is a rough one, from an extended curve.", "level_above_valence_band_eV": 0.6, "distance_u½Å": 1.78, "relaxation_energies_eV": [0.16, 0.08], "barriers_eV": {"electron": "0.7 to 1.1, by where the extension begins"}}, "HSE06_in_512_sites_at_one_k_point": {"level_above_valence_band_eV": 0.7, "distance_u½Å": 2.36, "relaxation_energies_eV": [0.33, 0.14], "barriers_eV": {"electron": "0.3 to 0.7, by where the extension begins", "hole": 0.09}, "cross_sections_at_300_K_cm²": {"hole": 1.3e-18}}}, "host_crystal": {"primitive_cell_Å": ["0.0000 2.7221 -2.7221", "-2.7221 -2.7221 0.0000", "0.0000 2.7221 2.7221"], "supercell_matrix": [[-3, -6, -3], [-3, 0, 3], [-3, 0, -3]], "nearest_image_Å": 16.3, "means_over_directions_in_HSE06": {"optical_permittivity": 11.22, "static_permittivity": 11.2}, "masses_of_one_band_and_valley_in_HSE06": {"electron": {"density_of_states": 0.32, "harmonic_mean": 0.26}, "hole": {"density_of_states": 0.57, "harmonic_mean": 0.22}}}, "notes_on_the_results": {"notes_with_values_in_HSE06_unless_they_name_another_method": ["Sb_Si–Cl_i(+1) is never the lowest charge (a negative U), by at least 0.07 eV: +2 and 0 are equal at 0.63 eV from the valence band's edge.", "In the search for starts this pair at +2 and +1 lay above its separated parts at every Fermi level, so there it isn't bound, and would last only while they can't move."]}, "run_times": ["HSE06 relaxation and search for lower electronic states in our DFT code, 3 runs (217 atoms): 32 to 50 s each on one H200.", "HSE06 in our DFT code: both charges' relaxations, the points of both curves, and the searches for lower electronic states, 2 runs (217 to 513 atoms): 349 to 762 s each on one H200.", "HSE06 relaxation of the perfect supercell, and band edges in the primitive cell, in our DFT code, 3 runs (64 to 512 atoms): 14 to 19 s each on one H200.", "HSE06 electron–phonon couplings with the band edges in our DFT code, 2 runs (217 to 513 atoms): 302 to 1,151 s each on one H200.", "DD-r²SCAN in our DFT code: both charges' relaxations, the points of both curves, and the searches for lower electronic states (217 atoms): 405 s on one H200.", "DD-r²SCAN relaxation of the perfect supercell, and band edges in the primitive cell, in our DFT code (216 atoms): 19 s on one H200.", "HISS in our DFT code: both charges' relaxations, the points of both curves, and the searches for lower electronic states (217 atoms): 418 s on one H200.", "HISS relaxation of the perfect supercell, and band edges in the primitive cell, in our DFT code (216 atoms): 29 s on one H200.", "r²SCAN in our DFT code: both charges' relaxations, the points of both curves, and the searches for lower electronic states (217 atoms): 1,479 s on 32 vCPUs (AMD EPYC).", "r²SCAN relaxation of the perfect supercell, and band edges in the primitive cell, in our DFT code (216 atoms): 34 s on 32 vCPUs (AMD EPYC).", "HSE06 in our DFT code: both charges' relaxations, the points of both curves, and the searches for lower electronic states (65 atoms): 68 s on one H100.", "HSE06 search for the two states' crossing in all coordinates, in our DFT code, 2 runs (217 atoms): 1,115 to 1,319 s each on one H200."]}